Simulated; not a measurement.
{"material": "monolayer GaSe on Sb(01-12)", "family": "contacts to monolayer semiconductors", "design": {"channel": "GaSe", "contact": "Sb", "face": "(01-12)"}, "system": "monolayer GaSe on Sb(01-12)", "channel": "GaSe", "contact": "Sb", "contact_structure": "arsenic type", "contact_face": "(01-12)", "method": "One unstrained sheet on a slab of the contact, relaxed in r²SCAN+rVV10 by our DFT code, with 0.1 eV of Gaussian smearing, from a structure that the learned potential PET-MAD had chosen and relaxed. The Fermi level and the electrostatic potential are from r²SCAN+rVV10 single points in our DFT code. The work of separation is from r²SCAN+rVV10 single points on the whole and its two parts, in our DFT code. The free sheet's HSE06 band edges, from our DFT code, with corrections for spin–orbit coupling and the k-mesh from r²SCAN+rVV10 in VASP 6.6.1 (our patched build), are placed by the electrostatic potential at the sheet's innermost atoms. The values are the cells' weighted mean.", "check_against_measurements": {"summary": "Against published spectra of 18 monolayers on clean conductors (such as those of Bruix et al.), hole barriers were 0.20 eV off (root mean square, and 0.64 at worst), and the change from one channel to another 0.13 eV off, while three monolayer transistors' electron barriers (Xing et al. and Liu et al.) were 0.16 to 0.63 eV under the calculated ones. The change from one contact to another is much less sure: in those spectra it was 0.23 eV off, no better than predicting no change (0.20), and in devices, mostly of thicker flakes that were calculated as one sheet, it was 0.34 eV off against 0.42, a gain that rests on one laboratory's series, with only 5 of 14 large calculated changes measured at half their size or more. One more measured contact gave no result, as its relaxation didn't settle. A later comparison, with one spectrum each of MoSSe, WSSe, PtTe₂, phosphorene, arsenene and PbI₂ (such as that of Sakano et al.), was worse: their hole barriers were 0.38 eV off (0.73 for phosphorene), and a change of channel 0.41 eV, against 0.73 for predicting none. Beyond those, only the dichalcogenides of Mo and W, PtSe₂, InSe and GaSe were compared. The other properties, the metallic compounds and most of the other contacts weren't.", "properties": {"electron barrier": {"bar": "missed, with an error of 0.23 eV in a change of contact in spectra, against 0.20 for predicting no change, though it met the bar in devices and, over all the spectra, for a change of channel", "least_change_taken_as_resolved": "0.45 eV"}, "hole barrier": {"bar": "missed, with an error of 0.23 eV in a change of contact in spectra, against 0.20 for predicting no change, though it met the bar in devices and, over all the spectra, for a change of channel", "least_change_taken_as_resolved": "0.45 eV"}}, "failed": {"a barrier's change between two contacts, against spectra": "an error in a change of 0.23 eV, against a bar of 0.40 and 0.20 for predicting no change, though it beat that against devices"}}, "limits": "This is an ideal, clean and static contact to an undoped sheet, unlike a metal that is evaporated straight onto one. The free sheet's edges are moved rigidly, which leaves out the contact's screening of the gap and the mixing of their states. Barriers read from transistors can be far lower. Only pure Fe, Co and Ni have spin, and no charge density wave is looked for, though a contact's free top layer can relax into one. The sheet can shift one thin slab's work function by up to about 0.3 eV.", "definitions": "The electron barrier is the sheet's conduction edge less the Fermi level, and the hole barrier the Fermi level less its valence edge. The spacing is between the two facing planes of atoms. The work of separation parts the two without letting either relax.", "free_sheet": {"structure": "GaSe type", "lattice_A": [3.75, 3.75], "ionisation_energy_eV": 6.312, "electron_affinity_eV": 3.324}, "values": {"electron_barrier_eV": 0.752, "hole_barrier_eV": 2.236, "work_function_of_slab_underside_eV": 4.199, "vacuum_level_change_on_adding_sheet_eV": -0.115, "rigid_work_of_separation_J_per_m2": 0.278, "spacing_between_outer_planes_A": 3.524}, "cells": [{"contact_thickness": "8 planes", "contact_strains": [0.0169, -0.0401], "area_A2": 133.98, "weight": 0.5, "values": {"electron_barrier_eV": 0.637, "hole_barrier_eV": 2.351, "work_function_of_slab_underside_eV": 4.113, "vacuum_level_change_on_adding_sheet_eV": -0.143, "rigid_work_of_separation_J_per_m2": 0.271, "spacing_between_outer_planes_A": 3.503}, "largest_force_eV_per_A": 0.022, "structure_from_learned_potential": {"cell_A": [[-1.875, 9.743, 0.0], [-13.126, -3.248, 0.0], [0.0, 0.0, 31.452]], "symbols": ["Ga", "Ga", "Se", "Se", "Ga", "Ga", "Se", "Se", "Ga", "Ga", "Se", "Se", "Ga", "Ga", "Se", "Se", "Ga", "Ga", "Se", "Se", "Ga", "Ga", "Se", "Se", "Ga", "Ga", "Se", "Se", "Ga", "Ga", "Se", "Se", "Ga", "Ga", "Se", "Se", "Ga", "Ga", "Se", "Se", "Ga", "Ga", "Se", "Se", "Sb", "Sb", "Sb", "Sb", "Sb", "Sb", "Sb", "Sb", "Sb", "Sb", "Sb", "Sb", "Sb", "Sb", "Sb", "Sb", "Sb", "Sb", "Sb", "Sb", "Sb", "Sb", "Sb", "Sb", "Sb", "Sb", "Sb", "Sb", "Sb", "Sb", "Sb", "Sb", "Sb", "Sb", "Sb", "Sb", "Sb", "Sb", "Sb", "Sb", "Sb", "Sb", "Sb", "Sb", "Sb", "Sb", "Sb", "Sb", "Sb", "Sb", "Sb", "Sb", "Sb", "Sb", "Sb", "Sb"], "positions_A": [[-17.643, 5.447, 23.28], [-17.648, 5.446, 20.837], [-17.636, 7.615, 24.442], [-17.636, 7.612, 19.664], [-19.514, 8.697, 23.278], [-19.51, 8.7, 20.833], [-19.512, 10.86, 24.45], [-19.517, 10.858, 19.648], [-13.887, 5.448, 23.268], [-13.879, 5.454, 20.822], [-13.889, 7.612, 24.44], [-13.883, 7.617, 19.646], [-15.762, 8.695, 23.27], [-15.757, 8.697, 20.823], [-15.765, 10.86, 24.442], [-15.763, 10.866, 19.655], [-17.642, 11.94, 23.273], [-17.646, 11.934, 20.827], [-17.637, 14.108, 24.437], [-17.644, 14.11, 19.673], [-10.138, 5.448, 23.274], [-10.138, 5.447, 20.827], [-10.142, 7.611, 24.449], [-10.136, 7.608, 19.65], [-12.013, 8.694, 23.272], [-12.01, 8.694, 20.825], [-12.015, 10.858, 24.446], [-12.018, 10.859, 19.652], [-13.889, 11.942, 23.277], [-13.887, 11.944, 20.833], [-13.889, 14.109, 24.441], [-13.882, 14.105, 19.652], [-6.388, 5.445, 23.283], [-6.382, 5.44, 20.838], [-6.388, 7.611, 24.452], [-6.393, 7.605, 19.665], [-8.266, 8.689, 23.284], [-8.269, 8.68, 20.84], [-8.263, 10.86, 24.444], [-8.262, 10.851, 19.678], [-10.142, 11.941, 23.278], [-10.149, 11.937, 20.833], [-10.141, 14.107, 24.447], [-10.133, 14.103, 19.664], [-5.438, 7.61, 16.142], [-2.759, 3.888, 16.15], [-0.094, 0.178, 16.147], [-8.938, 5.288, 16.144], [-6.257, 1.58, 16.134], [-12.409, 2.959, 16.147], [-9.733, -0.749, 16.148], [-9.56, 2.49, 16.153], [-6.888, -1.218, 16.153], [-6.095, 4.817, 16.155], [-13.043, 0.166, 16.151], [-12.249, 6.201, 16.153], [-3.411, 1.094, 16.146], [-2.594, 7.122, 16.143], [-2.395, 6.891, 13.278], [-12.842, -0.069, 13.278], [-12.038, 5.963, 13.278], [-5.877, 4.571, 13.278], [-3.198, 0.859, 13.278], [-9.359, 2.251, 13.278], [-6.681, -1.461, 13.278], [-6.466, 1.814, 13.264], [-5.662, 7.846, 13.264], [-2.983, 4.134, 13.264], [-9.948, -0.506, 13.264], [-9.144, 5.526, 13.264], [-0.305, 0.422, 13.264], [-12.627, 3.206, 13.264], [-12.558, 3.11, 9.872], [-9.879, -0.602, 9.872], [-9.075, 5.43, 9.872], [-2.914, 4.038, 9.872], [-0.235, 0.326, 9.872], [-6.396, 1.718, 9.872], [-5.593, 7.75, 9.872], [-3.503, 1.281, 9.882], [-2.699, 7.313, 9.882], [-13.146, 0.353, 9.882], [-6.985, -1.039, 9.882], [-6.182, 4.993, 9.882], [-12.343, 6.385, 9.882], [-9.664, 2.673, 9.882], [-9.595, 2.577, 7.021], [-6.916, -1.135, 7.021], [-6.112, 4.897, 7.021], [-13.077, 0.257, 7.021], [-12.274, 6.289, 7.021], [-3.434, 1.185, 7.021], [-2.63, 7.217, 7.021], [-0.54, 0.748, 7.0], [-12.862, 3.532, 7.0], [-10.184, -0.18, 7.0], [-5.898, 8.172, 7.0], [-3.219, 4.46, 7.0], [-9.38, 5.852, 7.0], [-6.701, 2.14, 7.0]]}, "structure_after_dft": {"cell_A": [[-1.875, 9.743, 0.0], [-13.126, -3.248, 0.0], [0.0, 0.0, 31.452]], "symbols": ["Ga", "Ga", "Se", "Se", "Ga", "Ga", "Se", "Se", "Ga", "Ga", "Se", "Se", "Ga", "Ga", "Se", "Se", "Ga", "Ga", "Se", "Se", "Ga", "Ga", "Se", "Se", "Ga", "Ga", "Se", "Se", "Ga", "Ga", "Se", "Se", "Ga", "Ga", "Se", "Se", "Ga", "Ga", "Se", "Se", "Ga", "Ga", "Se", "Se", "Sb", "Sb", "Sb", "Sb", "Sb", "Sb", "Sb", "Sb", "Sb", "Sb", "Sb", "Sb", "Sb", "Sb", "Sb", "Sb", "Sb", "Sb", "Sb", "Sb", "Sb", "Sb", "Sb", "Sb", "Sb", "Sb", "Sb", "Sb", "Sb", "Sb", "Sb", "Sb", "Sb", "Sb", "Sb", "Sb", "Sb", "Sb", "Sb", "Sb", "Sb", "Sb", "Sb", "Sb", "Sb", "Sb", "Sb", "Sb", "Sb", "Sb", "Sb", "Sb", "Sb", "Sb", "Sb", "Sb"], "positions_A": [[-17.653, 5.447, 23.341], [-17.655, 5.447, 20.914], [-17.643, 7.619, 24.485], [-17.624, 7.613, 19.759], [-19.518, 8.699, 23.321], [-19.515, 8.702, 20.889], [-19.527, 10.858, 24.492], [-19.5, 10.861, 19.715], [-13.879, 5.452, 23.327], [-13.874, 5.459, 20.894], [-13.882, 7.61, 24.497], [-13.896, 7.614, 19.71], [-15.754, 8.698, 23.339], [-15.748, 8.7, 20.908], [-15.76, 10.863, 24.496], [-15.776, 10.868, 19.743], [-17.644, 11.939, 23.346], [-17.645, 11.937, 20.918], [-17.637, 14.115, 24.484], [-17.644, 14.114, 19.777], [-10.14, 5.438, 23.306], [-10.144, 5.438, 20.872], [-10.137, 7.603, 24.467], [-10.147, 7.601, 19.708], [-12.016, 8.685, 23.315], [-12.019, 8.684, 20.882], [-12.01, 10.853, 24.472], [-12.025, 10.844, 19.712], [-13.888, 11.939, 23.322], [-13.888, 11.943, 20.888], [-13.882, 14.104, 24.483], [-13.895, 14.098, 19.708], [-6.386, 5.446, 23.308], [-6.383, 5.444, 20.871], [-6.402, 7.603, 24.485], [-6.383, 7.613, 19.707], [-8.265, 8.687, 23.304], [-8.267, 8.683, 20.869], [-8.268, 10.852, 24.465], [-8.258, 10.857, 19.715], [-10.141, 11.934, 23.301], [-10.146, 11.932, 20.867], [-10.137, 14.099, 24.459], [-10.137, 14.102, 19.71], [-5.433, 7.581, 15.957], [-2.757, 3.863, 15.968], [-0.086, 0.154, 15.967], [-8.929, 5.277, 15.957], [-6.251, 1.563, 15.948], [-12.402, 2.941, 15.967], [-9.722, -0.764, 15.969], [-9.585, 2.523, 16.227], [-6.903, -1.19, 16.227], [-6.116, 4.837, 16.227], [-13.062, 0.182, 16.222], [-12.27, 6.229, 16.234], [-3.44, 1.115, 16.209], [-2.614, 7.136, 16.203], [-2.395, 6.891, 13.314], [-12.842, -0.069, 13.314], [-12.038, 5.963, 13.314], [-5.877, 4.571, 13.314], [-3.198, 0.859, 13.314], [-9.359, 2.251, 13.314], [-6.681, -1.461, 13.314], [-6.466, 1.814, 13.06], [-5.662, 7.846, 13.06], [-2.983, 4.134, 13.06], [-9.948, -0.506, 13.06], [-9.144, 5.526, 13.06], [-0.305, 0.422, 13.06], [-12.627, 3.206, 13.06], [-12.558, 3.11, 9.769], [-9.879, -0.602, 9.769], [-9.075, 5.43, 9.769], [-2.914, 4.038, 9.769], [-0.235, 0.326, 9.769], [-6.396, 1.718, 9.769], [-5.593, 7.75, 9.769], [-3.503, 1.281, 10.02], [-2.699, 7.313, 10.02], [-13.146, 0.353, 10.02], [-6.985, -1.039, 10.02], [-6.182, 4.993, 10.02], [-12.343, 6.385, 10.02], [-9.664, 2.673, 10.02], [-9.595, 2.577, 7.141], [-6.916, -1.135, 7.141], [-6.112, 4.897, 7.141], [-13.077, 0.257, 7.141], [-12.274, 6.289, 7.141], [-3.434, 1.185, 7.141], [-2.63, 7.217, 7.141], [-0.54, 0.748, 6.833], [-12.862, 3.532, 6.833], [-10.184, -0.18, 6.833], [-5.898, 8.172, 6.833], [-3.219, 4.46, 6.833], [-9.38, 5.852, 6.833], [-6.701, 2.14, 6.833]]}}, {"contact_thickness": "10 planes", "contact_strains": [0.0169, -0.0401], "area_A2": 133.98, "weight": 0.5, "values": {"electron_barrier_eV": 0.867, "hole_barrier_eV": 2.121, "work_function_of_slab_underside_eV": 4.284, "vacuum_level_change_on_adding_sheet_eV": -0.088, "rigid_work_of_separation_J_per_m2": 0.284, "spacing_between_outer_planes_A": 3.546}, "largest_force_eV_per_A": 0.009, "structure_from_learned_potential": {"cell_A": [[-1.875, 9.743, 0.0], [-13.126, -3.248, 0.0], [0.0, 0.0, 34.594]], "symbols": ["Ga", "Ga", "Se", "Se", "Ga", "Ga", "Se", "Se", "Ga", "Ga", "Se", "Se", "Ga", "Ga", "Se", "Se", "Ga", "Ga", "Se", "Se", "Ga", "Ga", "Se", "Se", "Ga", "Ga", "Se", "Se", "Ga", "Ga", "Se", "Se", "Ga", "Ga", "Se", "Se", "Ga", "Ga", "Se", "Se", "Ga", "Ga", "Se", "Se", "Sb", "Sb", "Sb", "Sb", "Sb", "Sb", "Sb", "Sb", "Sb", "Sb", "Sb", "Sb", "Sb", "Sb", "Sb", "Sb", "Sb", "Sb", "Sb", "Sb", "Sb", "Sb", "Sb", "Sb", "Sb", "Sb", "Sb", "Sb", "Sb", "Sb", "Sb", "Sb", "Sb", "Sb", "Sb", "Sb", "Sb", "Sb", "Sb", "Sb", "Sb", "Sb", "Sb", "Sb", "Sb", "Sb", "Sb", "Sb", "Sb", "Sb", "Sb", "Sb", "Sb", "Sb", "Sb", "Sb", "Sb", "Sb", "Sb", "Sb", "Sb", "Sb", "Sb", "Sb", "Sb", "Sb", "Sb", "Sb", "Sb", "Sb"], "positions_A": [[-17.645, 5.453, 26.417], [-17.649, 5.451, 23.972], [-17.64, 7.619, 27.583], [-17.64, 7.616, 22.797], [-19.515, 8.703, 26.416], [-19.511, 8.706, 23.969], [-19.514, 10.864, 27.592], [-19.521, 10.865, 22.786], [-13.889, 5.453, 26.408], [-13.881, 5.458, 23.963], [-13.892, 7.617, 27.58], [-13.886, 7.624, 22.792], [-15.766, 8.699, 26.41], [-15.762, 8.701, 23.964], [-15.768, 10.865, 27.58], [-15.763, 10.872, 22.803], [-17.645, 11.946, 26.412], [-17.65, 11.939, 23.967], [-17.64, 14.114, 27.577], [-17.643, 14.113, 22.812], [-10.142, 5.454, 26.42], [-10.142, 5.454, 23.974], [-10.145, 7.617, 27.594], [-10.138, 7.613, 22.798], [-12.015, 8.701, 26.415], [-12.012, 8.701, 23.968], [-12.018, 10.863, 27.593], [-12.018, 10.865, 22.794], [-13.889, 11.948, 26.419], [-13.886, 11.95, 23.974], [-13.893, 14.114, 27.586], [-13.883, 14.112, 22.795], [-6.388, 5.45, 26.426], [-6.383, 5.446, 23.98], [-6.388, 7.617, 27.594], [-6.397, 7.612, 22.806], [-8.267, 8.694, 26.428], [-8.271, 8.685, 23.985], [-8.263, 10.866, 27.586], [-8.268, 10.858, 22.825], [-10.144, 11.945, 26.425], [-10.153, 11.943, 23.981], [-10.142, 14.113, 27.59], [-10.136, 14.108, 22.816], [-5.421, 7.598, 19.301], [-2.741, 3.876, 19.311], [-0.071, 0.166, 19.309], [-8.92, 5.279, 19.306], [-6.236, 1.57, 19.293], [-12.389, 2.944, 19.308], [-9.717, -0.762, 19.309], [-9.565, 2.498, 19.247], [-6.892, -1.212, 19.244], [-6.095, 4.824, 19.248], [-13.045, 0.169, 19.242], [-12.247, 6.205, 19.246], [-3.412, 1.102, 19.242], [-2.601, 7.129, 19.236], [-2.395, 6.891, 16.31], [-12.842, -0.069, 16.31], [-12.038, 5.963, 16.31], [-5.877, 4.571, 16.31], [-3.198, 0.859, 16.31], [-9.359, 2.251, 16.31], [-6.681, -1.461, 16.31], [-6.466, 1.814, 16.334], [-5.662, 7.846, 16.334], [-2.983, 4.134, 16.334], [-9.948, -0.506, 16.334], [-9.144, 5.526, 16.334], [-0.305, 0.422, 16.334], [-12.627, 3.206, 16.334], [-12.558, 3.11, 13.191], [-9.879, -0.602, 13.191], [-9.075, 5.43, 13.191], [-2.914, 4.038, 13.191], [-0.235, 0.326, 13.191], [-6.396, 1.718, 13.191], [-5.593, 7.75, 13.191], [-3.503, 1.281, 13.117], [-2.699, 7.313, 13.117], [-13.146, 0.353, 13.117], [-6.985, -1.039, 13.117], [-6.182, 4.993, 13.117], [-12.343, 6.385, 13.117], [-9.664, 2.673, 13.117], [-9.595, 2.577, 9.977], [-6.916, -1.135, 9.977], [-6.112, 4.897, 9.977], [-13.077, 0.257, 9.977], [-12.274, 6.289, 9.977], [-3.434, 1.185, 9.977], [-2.63, 7.217, 9.977], [-0.54, 0.748, 9.994], [-12.862, 3.532, 9.994], [-10.184, -0.18, 9.994], [-5.898, 8.172, 9.994], [-3.219, 4.46, 9.994], [-9.38, 5.852, 9.994], [-6.701, 2.14, 9.994], [-6.632, 2.044, 7.064], [-5.828, 8.076, 7.064], [-3.15, 4.364, 7.064], [-10.114, -0.276, 7.064], [-9.311, 5.756, 7.064], [-0.471, 0.652, 7.064], [-12.793, 3.436, 7.064], [-12.578, 6.711, 7.0], [-9.899, 2.999, 7.0], [-7.221, -0.712, 7.0], [-2.935, 7.639, 7.0], [-13.382, 0.679, 7.0], [-6.417, 5.319, 7.0], [-3.738, 1.607, 7.0]]}, "structure_after_dft": {"cell_A": [[-1.875, 9.743, 0.0], [-13.126, -3.248, 0.0], [0.0, 0.0, 34.594]], "symbols": ["Ga", "Ga", "Se", "Se", "Ga", "Ga", "Se", "Se", "Ga", "Ga", "Se", "Se", "Ga", "Ga", "Se", "Se", "Ga", "Ga", "Se", "Se", "Ga", "Ga", "Se", "Se", "Ga", "Ga", "Se", "Se", "Ga", "Ga", "Se", "Se", "Ga", "Ga", "Se", "Se", "Ga", "Ga", "Se", "Se", "Ga", "Ga", "Se", "Se", "Sb", "Sb", "Sb", "Sb", "Sb", "Sb", "Sb", "Sb", "Sb", "Sb", "Sb", "Sb", "Sb", "Sb", "Sb", "Sb", "Sb", "Sb", "Sb", "Sb", "Sb", "Sb", "Sb", "Sb", "Sb", "Sb", "Sb", "Sb", "Sb", "Sb", "Sb", "Sb", "Sb", "Sb", "Sb", "Sb", "Sb", "Sb", "Sb", "Sb", "Sb", "Sb", "Sb", "Sb", "Sb", "Sb", "Sb", "Sb", "Sb", "Sb", "Sb", "Sb", "Sb", "Sb", "Sb", "Sb", "Sb", "Sb", "Sb", "Sb", "Sb", "Sb", "Sb", "Sb", "Sb", "Sb", "Sb", "Sb", "Sb", "Sb"], "positions_A": [[-17.65, 5.451, 26.413], [-17.651, 5.452, 23.983], [-17.638, 7.619, 27.566], [-17.638, 7.615, 22.815], [-19.515, 8.704, 26.413], [-19.509, 8.706, 23.981], [-19.516, 10.863, 27.582], [-19.52, 10.864, 22.801], [-13.889, 5.454, 26.396], [-13.883, 5.462, 23.963], [-13.892, 7.616, 27.561], [-13.885, 7.627, 22.795], [-15.764, 8.7, 26.401], [-15.758, 8.703, 23.968], [-15.767, 10.865, 27.56], [-15.77, 10.873, 22.81], [-17.648, 11.944, 26.409], [-17.649, 11.941, 23.978], [-17.639, 14.114, 27.557], [-17.648, 14.114, 22.827], [-10.141, 5.451, 26.41], [-10.14, 5.453, 23.978], [-10.151, 7.61, 27.583], [-10.137, 7.611, 22.805], [-12.013, 8.697, 26.405], [-12.012, 8.7, 23.97], [-12.025, 10.859, 27.573], [-12.016, 10.863, 22.802], [-13.891, 11.946, 26.4], [-13.888, 11.952, 23.967], [-13.895, 14.11, 27.561], [-13.884, 14.117, 22.8], [-6.389, 5.45, 26.42], [-6.384, 5.444, 23.988], [-6.392, 7.614, 27.583], [-6.404, 7.612, 22.828], [-8.274, 8.691, 26.429], [-8.276, 8.682, 24.001], [-8.265, 10.865, 27.572], [-8.267, 10.853, 22.85], [-10.148, 11.941, 26.421], [-10.152, 11.939, 23.992], [-10.144, 14.11, 27.574], [-10.134, 14.102, 22.83], [-5.414, 7.58, 19.261], [-2.744, 3.86, 19.284], [-0.081, 0.147, 19.278], [-8.922, 5.273, 19.261], [-6.239, 1.561, 19.244], [-12.394, 2.93, 19.275], [-9.712, -0.772, 19.281], [-9.572, 2.52, 19.201], [-6.889, -1.192, 19.202], [-6.097, 4.84, 19.202], [-13.046, 0.18, 19.194], [-12.257, 6.227, 19.206], [-3.418, 1.12, 19.185], [-2.595, 7.138, 19.177], [-2.395, 6.891, 16.286], [-12.842, -0.069, 16.286], [-12.038, 5.963, 16.286], [-5.877, 4.571, 16.286], [-3.198, 0.859, 16.286], [-9.359, 2.251, 16.286], [-6.681, -1.461, 16.286], [-6.466, 1.814, 16.32], [-5.662, 7.846, 16.32], [-2.983, 4.134, 16.32], [-9.948, -0.506, 16.32], [-9.144, 5.526, 16.32], [-0.305, 0.422, 16.32], [-12.627, 3.206, 16.32], [-12.558, 3.11, 13.196], [-9.879, -0.602, 13.196], [-9.075, 5.43, 13.196], [-2.914, 4.038, 13.196], [-0.235, 0.326, 13.196], [-6.396, 1.718, 13.196], [-5.593, 7.75, 13.196], [-3.503, 1.281, 13.088], [-2.699, 7.313, 13.088], [-13.146, 0.353, 13.088], [-6.985, -1.039, 13.088], [-6.182, 4.993, 13.088], [-12.343, 6.385, 13.088], [-9.664, 2.673, 13.088], [-9.595, 2.577, 9.979], [-6.916, -1.135, 9.979], [-6.112, 4.897, 9.979], [-13.077, 0.257, 9.979], [-12.274, 6.289, 9.979], [-3.434, 1.185, 9.979], [-2.63, 7.217, 9.979], [-0.54, 0.748, 10.032], [-12.862, 3.532, 10.032], [-10.184, -0.18, 10.032], [-5.898, 8.172, 10.032], [-3.219, 4.46, 10.032], [-9.38, 5.852, 10.032], [-6.701, 2.14, 10.032], [-6.632, 2.044, 7.128], [-5.828, 8.076, 7.128], [-3.15, 4.364, 7.128], [-10.114, -0.276, 7.128], [-9.311, 5.756, 7.128], [-0.471, 0.652, 7.128], [-12.793, 3.436, 7.128], [-12.578, 6.711, 7.008], [-9.899, 2.999, 7.008], [-7.221, -0.712, 7.008], [-2.935, 7.639, 7.008], [-13.382, 0.679, 7.008], [-6.417, 5.319, 7.008], [-3.738, 1.607, 7.008]]}}], "notes_on_the_results": {"notes": ["in the first cell, the slab no longer has its crystal's structure, since two of its planes that were built 0.21 Å apart have changed places, and lie 0.26 Å apart", "in the second cell, the slab no longer has its crystal's structure, since two of its planes that were built 0.21 Å apart have changed places, and lie 0.05 Å apart"]}, "run_times": ["starting structure from the learned potential PET-MAD, 2 runs (100 to 114 atoms): 24 to 32 s each on 16 vCPUs (Intel Xeon).", "r²SCAN+rVV10 relaxation in our DFT code, 2 runs (100 to 114 atoms): 640 to 1,754 s each on 60 vCPUs (Intel Xeon).", "r²SCAN+rVV10 single point in our DFT code, 2 runs (100 to 114 atoms): 217 to 239 s each on 60 vCPUs (Intel Xeon).", "r²SCAN+rVV10 single points on the whole and its two parts in our DFT code, 2 runs (100 to 114 atoms): 139 to 273 s each on 60 vCPUs (AMD EPYC, Intel Xeon)."]}